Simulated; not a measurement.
{"formula": "Pt2CuIn4", "space_group": "R-3m", "property": "orbital make-up of the electronic states", "method": {"name": "r²SCAN, with Löwdin's projections of the states", "program": "our DFT code", "known_error": "In our tests on 61 crystals, our DFT code and VASP agreed within 0.05 eV on a centre and 1 point on a share nine times in ten, but another choice of orbitals often changes a share by 10 to 60% of itself, and typically moves a centre by 0.1 eV, or by 0.3 for an early metal's d and 0.7 for a metal's p."}, "notes": ["Our DFT code projects the states on free atoms' orbitals, made orthogonal by Löwdin's method, and our own script averages over energy, so counts and shares are approximate.", "A shell's centre is the mean energy of the middle 80% of its filled states, over all its element's atoms, and its marks are the means around their 10% and 90% points. Its count includes its share of the bonds, so a formally empty shell has one too.", "Energies are from the Fermi level, and states are counted down to −12 eV, or −17 for In 5s and In 5p. A shell may have gaps between its marks, so its centre is a mean and needn't be a level. Weight in a distant band can pull a mark far out, and the centre too.", "Densities of states are of both spins, and are converged to about 5%, except beside narrow peaks and in dips. Those at the Fermi level are averaged over about 0.1 eV, so beside a steep edge they take in its tail.", "The rest of the states lies in shells that aren't named, such as most elements' outer s, or in no orbital, as between the atoms. Most metals' empty p shells aren't projected on, so their neighbours' counts and shares take in part of that weight.", "These states are calculated without spin–orbit coupling, which would split In 5p and Pt 5d."], "structure": {"cell": {"a": 4.315, "c": 27.087}, "sites": [["Pt", "6c", 0, 0, 0.0945], ["Cu", "3a", 0, 0, 0], ["In", "6c", 0, 0, 0.1996], ["In", "6c", 0, 0, 0.3807]], "relaxed_in": "r²SCAN", "starting_structure": "a calculated one from the Alexandria database"}, "values": {"filled_shells": {"Pt 5d": {"electrons_per_atom": 9.1, "centre_eV": -3.42, "lower_mark_eV": -4.9, "upper_mark_eV": -2.0}, "Cu 3d": {"electrons_per_atom": 9.7, "centre_eV": -2.93, "lower_mark_eV": -4.1, "upper_mark_eV": -2.1}, "In 5s": {"electrons_per_atom": 1.2, "centre_eV": -5.51, "lower_mark_eV": -8.5, "upper_mark_eV": -1.1}, "In 5p": {"electrons_per_atom": 1.9, "centre_eV": -3.5, "lower_mark_eV": -7.4, "upper_mark_eV": -0.5}}, "states_at_the_fermi_level_per_eV_per_atom": 0.41, "mean_states_per_eV_per_atom_in_ranges_from_the_fermi_level": {"−1.5 to 0 eV": 0.41, "−0.3 to 0 eV": 0.42, "0 to 0.3 eV": 0.42, "0 to 1.5 eV": 0.34}, "shares_at_the_fermi_level_percent": {"In 5p": 59, "Pt 5d": 17, "In 5s": 13, "Cu 3d": 3, "the rest": 9}, "states_at_the_fermi_level_per_eV_per_atom_of_its_element": {"Pt 5d": 0.24, "Cu 3d": 0.096, "In 5s": 0.09, "In 5p": 0.42}}, "ground_state": {"method": "r²SCAN", "program": "our DFT code", "energy_above_hull_meV_per_atom": 108, "magnetic_order": "none"}, "notes_on_the_results": {"notes": ["Within 1.5 eV of the Fermi level the density of states, per eV and atom and averaged over about 0.1 eV, is highest (0.46) at −0.75 eV. Within 1.5 eV of the Fermi level it is lowest (0.27) at the upper end of that range."]}, "run_times": {"this_property": ["Our DFT code, r²SCAN single point with density of states (7 atoms, 10×10×10 k-mesh, 18×18×18 k-mesh for the density of states): 30 s on 16 vCPUs (Intel Xeon)."]}}